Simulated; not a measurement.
{"formula": "BeSiN2", "space_group": "Pna2_1", "property": "Seebeck coefficient against doping and temperature", "of": {"carriers": "holes"}, "method": {"name": "Boltzmann equation at a constant relaxation time, on HSE06's bands with spin–orbit coupling, as our own script fitted them to its levels and r²SCAN's", "program": "The DFT code and BoltzTraP2 26.3.1", "known_error": "In our only tests with gaps over 1 eV in r²SCAN, on three oxides and TiCoSb, whose gaps reach 2.2 eV, it fell short of all 14 measured coefficients, typically by a third."}, "notes": ["BoltzTraP2 interpolated the bands from 269 k-points that symmetry leaves distinct, and misses further points near the edges by about 2 meV.", "Each mass is that of one parabolic band with as many holes and the same conductivity or Seebeck coefficient.", "The values without an axis are for grains of all orientations side by side.", "While one sign of carrier conducts, the coefficient depends on how the relaxation time changes with energy, and not on its length. The second set of values has scattering in proportion to the density of states, which in doped crystals missed measurements by more, nearly always falling short, and sometimes had the wrong sign.", "Doping only moves the Fermi level in the static crystal's bands, which is crude at 10²¹ per cm³. Phonon drag and polarons are left out, and whether the crystal can be so doped or so heated isn't calculated.", "The remaining notes are on the crystal's structure and ground state.", "The gap in r²SCAN is typically 20 to 30% too narrow, by our tests."], "caution": "Some of these results are doubtful; see the notes after them.", "structure": {"cell": {"a": 4.971, "b": 5.741, "c": 4.673}, "sites": [["Be", "4a", 0.083, 0.1252, 0], ["Si", "4a", 0.0851, 0.625, -0.0003], ["N", "4a", 0.0847, 0.1281, 0.3795], ["N", "4a", 0.079, 0.6221, 0.374]], "relaxed_in": "r²SCAN", "starting_structure": "a measured one from the Crystallography Open Database"}, "values": {"net_doping_per_cm3": [1e+18, 1e+19, 1e+20, 1e+21], "seebeck_coefficient_microvolt_per_K": {"300 K": [617, 421, 242, 103], "600 K": [741, 543, 348, 169], "900 K": [798, 600, 402, 212]}, "seebeck_coefficient_with_scattering_by_density_of_states_microvolt_per_K": {"300 K": [502, 307, 139, 69], "600 K": [650, 452, 264, 120], "900 K": [725, 527, 332, 159]}, "seebeck_coefficient_by_axis_microvolt_per_K": {"a": {"300 K": [659, 462, 274, 110], "600 K": [759, 561, 364, 175], "900 K": [807, 609, 411, 217]}, "b": {"300 K": [647, 450, 261, 108], "600 K": [754, 556, 360, 175], "900 K": [804, 606, 408, 215]}, "c": {"300 K": [590, 394, 220, 95], "600 K": [724, 526, 333, 162], "900 K": [788, 590, 393, 208]}}, "conductivity_over_relaxation_time_1e18_per_ohm_m_s": {"300 K": [0.018, 0.18, 1.7, 16], "600 K": [0.016, 0.16, 1.6, 16], "900 K": [0.015, 0.15, 1.5, 15]}, "conductivity_over_relaxation_time_by_axis_1e18_per_ohm_m_s": {"a": {"300 K": [0.011, 0.11, 1.1, 13], "600 K": [0.012, 0.12, 1.2, 13], "900 K": [0.013, 0.13, 1.3, 13]}, "b": {"300 K": [0.013, 0.13, 1.3, 13], "600 K": [0.013, 0.13, 1.3, 13], "900 K": [0.013, 0.13, 1.3, 13]}, "c": {"300 K": [0.031, 0.3, 2.7, 21], "600 K": [0.023, 0.23, 2.2, 20], "900 K": [0.021, 0.2, 2.0, 19]}}, "fermi_level_below_the_valence_band_top_eV": {"300 K": [-0.11, -0.05, 0.01, 0.12], "600 K": [-0.3, -0.18, -0.06, 0.1], "900 K": [-0.51, -0.33, -0.15, 0.06]}, "conductivity_mass_in_electron_masses": {"300 K": [1.6, 1.6, 1.7, 1.8], "600 K": [1.8, 1.8, 1.8, 1.8], "900 K": [1.8, 1.8, 1.8, 1.9]}, "seebeck_mass_in_electron_masses": {"300 K": [2.6, 2.6, 3.0, 3.7], "600 K": [3.4, 3.4, 3.5, 3.7], "900 K": [3.5, 3.5, 3.5, 3.6]}, "highest_power_factor_over_relaxation_time_1e10_W_per_m_K2_s": {"300 K": 17, "600 K": 45, "900 K": 68}, "doping_at_that_power_factor_per_cm3": {"300 K": 9e+20, "600 K": 1e+21, "900 K": 1e+21}, "seebeck_coefficient_at_that_power_factor_microvolt_per_K": {"300 K": 111, "600 K": 169, "900 K": 212}, "gap_of_these_bands_eV": 6.5}, "ground_state": {"method": "r²SCAN", "program": "dft", "energy_above_hull_meV_per_atom": 0, "magnetic_order": "none"}, "notes_on_the_results": {"notes": ["The bands are r²SCAN's, corrected by a fit to HSE06's own levels at 55 k-points. Near the edges the fit misses a point that is left out of it by about 1 meV, on average.", "The bands have a gap of 6.50 eV, against a gap of 5.80 eV in r²SCAN with spin–orbit coupling.", "Within 0.3 eV of their top, the valence bands have maxima at Γ (one valley), at Γ (one valley, 0.03 eV lower) and at Γ (one valley, 0.06 eV lower).", "The highest power factor is sought among the dopings of 10¹⁷ to 10²¹ per cm³ that give the coefficient the carriers' own sign, and leave the Fermi level within 0.5 eV of the gap. At 600 and 900 K it is still rising at one of those limits."]}, "run_times": {"this_property": ["r²SCAN+SOC single point with band energies, 5 runs (16 atoms, 72 k-points): from 9 s (bands at 4 k-points) to 73 s (bands at 140 k-points) on 16 vCPUs, summing to 3.0 min.", "Gaussian-process model of a hybrid's correction to the bands, 3 runs: 2 to 4 s each on 4 vCPUs (AMD EPYC), summing to 9 s.", "HSE06+SOC single point with band energies, 2 runs (16 atoms, 54 k-points, light settings): 5.8 min (bands at 22 k-points) and 17 min (bands at 17 k-points) on 16 vCPUs.", "BoltzTraP2, band interpolation and Boltzmann transport (16 atoms, 20 bands, 269 irreducible k-points): 35 s on 4 vCPUs (AMD EPYC).", "BoltzTraP2, band interpolation and search for valleys (16 atoms, 20 bands, 269 irreducible k-points): 26 s on 4 vCPUs (AMD EPYC).", "Together these used 6.9 vCPU-hours."]}}